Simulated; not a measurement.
{"formula": "RhBi", "space_group": "P6_3/mmc", "property": "surface energy and work function", "of": {"face": "(1 0 -1 1)", "termination": "half a plane of Rh, with Bi at 1.26 Å beneath it as cut"}, "method": {"name": "r²SCAN on a slab", "program": "dft", "known_error": "In our r²SCAN tests, work functions were 0.2 eV too low on average and up to 0.7 (37 faces of 16 crystals), and five elements' mean surface energies within 21% of measurement; compounds' are untested."}, "notes": ["The surface stress is rough: in our test on one face of a metal, it went from 0.8 to 1.9 N/m with the mesh and the thickness.", "The cut leaves half of one plane on each side, and a face that ends in a whole plane can have very different values.", "The cut breaks 18.0 Rh–Bi (2.78 Å) and 3.6 Rh–Rh (2.85 Å) bonds per nm², for the two new faces together.", "The slab is bare and stoichiometric. A learned potential (PET-OMat) chose its cut and starting positions, from which r²SCAN relaxed it. A reconstruction may have been missed, and no other thickness was tried.", "The values leave out spin–orbit coupling."], "caution": "Some of these results are doubtful; see the notes after them.", "structure": {"cell": {"a": 4.13, "c": 5.691}, "sites": [["Rh", "2a", 0, 0, 0], ["Bi", "2c", "1/3", "2/3", 0.25]], "relaxed_in": "r²SCAN", "starting_structure": "a measured one from the Crystallography Open Database", "slab": {"atoms": 40, "thickness_A": 15.1, "surface_cell": {"a": 7.03, "b": 8.26, "gamma": 107.1}}}, "values": {"surface_energy_J_per_m2": 0.78, "work_function_eV": 4.18, "tensile_surface_stress_averaged_over_directions_N_per_m": 0.4, "outer_atoms_move_out_from_slab_middle_A": {"Rh": -2.4}}, "ground_state": {"method": "r²SCAN", "program": "dft", "energy_above_hull_meV_per_atom": 0, "magnetic_order": "none"}, "notes_on_the_results": {"notes": ["Relaxing forms new Rh–Bi bonds of 2.61 Å in place of severed ones.", "It moves Rh atoms by up to 2.4 Å, so the values are of a face that has rearranged, and may no longer end as it was cut."]}, "run_times": {"this_property": ["The learned potential PET-OMat, first guess at the structure, which DFT may not use (4 atoms): 11 s on 4 vCPUs (AMD EPYC).", "The learned potential PET-OMat, screening and relaxations of candidate slabs, 3 runs (at most 112 atoms): from 20 s (1 face) to 1.7 min (13 faces) on 16 vCPUs (AMD EPYC), summing to 2.4 min.", "r²SCAN relaxation in a fixed cell, 4 runs (cell with vacuum): from 12 s (12 atoms, 81 k-points, 5 steps) to 96 s (40 atoms, 30 k-points, 6 steps) on 16 vCPUs (AMD EPYC), summing to 2.8 min.", "r²SCAN single point, 5 runs: from 16 s (8 atoms, 1,344 k-points) to 72 s (40 atoms, 56 k-points, cell with vacuum) on 16 vCPUs (AMD EPYC), summing to 3.2 min.", "r²SCAN single point, 3 runs: from 11 s (4 atoms, 2,352 k-points) to 36 s (4 atoms, 2,660 k-points) on 4 vCPUs (AMD EPYC), summing to 74 s.", "Together these used 2.3 vCPU-hours.", "These runs were for 4 cuts of its faces together."]}}